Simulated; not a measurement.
{"formula": "Ni3AuBi8", "space_group": "R-3", "property": "plasma frequency and Fermi velocity", "method": {"name": "r²SCAN", "program": "The DFT code and BoltzTraP2 26.3.1", "known_error": "In our tests on 28 metals, its plasma frequencies missed the measured ones by 13% in the median and were mostly too high, most of all in the magnets Fe and FeSn, at 1.7 and 2.6 times the measured."}, "notes": ["BoltzTraP2 interpolated the bands from 8150 irreducible k-points. The sums over the Fermi surface are at 300 K, without spin–orbit coupling. The plasma frequency is Drude's, unscreened. All electrons are taken to have one mean free path λ, which isn't calculated. Correlations that make electrons heavier are left out."], "values": {"plasma_frequency_eV": 3.77, "rms_fermi_velocity_1e5_m_per_s": 5.55, "resistivity_times_mean_free_path_1e-16_ohm_m2": 20.3, "lowest_plasma_frequency_eV": 3.71, "highest_plasma_frequency_eV": 3.8, "resistivity_times_mean_free_path_along_best_axis_1e-16_ohm_m2": 20.1, "resistivity_times_mean_free_path_along_worst_axis_1e-16_ohm_m2": 20.7}, "structure": {"cell": {"a": 9.493, "c": 11.283}, "sites": [["Ni", "9d", 0.5, 0, 0.5], ["Au", "3b", 0, 0, 0.5], ["Bi", "6c", 0, 0, 0.1363], ["Bi", "18f", 0.0108, 0.2721, 0.6267]], "relaxed_in": "r²SCAN", "starting_structure": "a calculated one, made by putting other elements into a structure from the Materials Project or the Crystallography Open Database and relaxing it with the learned potential PET-OMat"}, "ground_state": {"method": "r²SCAN", "program": "dft", "energy_above_hull_meV_per_atom": 43, "magnetic_order": "none"}, "notes_on_the_results": {"notes": ["The plasma frequency is 3.80 eV in the ab plane and 3.71 along c, with a root mean square of 3.77. On their own k-mesh, these sums have 0.43 states per eV and atom at the Fermi level.", "The resistivity times λ is 20.1 × 10⁻¹⁶ Ω m² in the ab plane and 20.7 along c, with a harmonic mean of 20.3."]}, "run_times": {"this_property": ["r²SCAN single point with band energies, 19 runs (12 atoms, 175 k-points): from 10 s (bands at 46 k-points) to 84 s (bands at 1,164 k-points) on 16 vCPUs (AMD EPYC), summing to 16 min.", "BoltzTraP2, band interpolation and Boltzmann transport, 5 runs (12 atoms, 6 bands): from 3 s (46 irreducible k-points) to 51 s (2,682 irreducible k-points) on 4 vCPUs (AMD EPYC), summing to 67 s.", "BoltzTraP2, band interpolation and Boltzmann transport (12 atoms, 6 bands, 8,150 irreducible k-points): 3.8 min on 32 vCPUs (AMD EPYC).", "Together these used 6.2 vCPU-hours."]}}